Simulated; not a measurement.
{"formula": "C26H28Cl2CuN4Se4", "space_group": "P-1", "property": "electric field gradients and quadrupole couplings", "method": {"name": "r²SCAN+rVV10", "program": "dft", "known_error": "In our tests on 74 crystals, none a known magnet or with a U, 83 quadrupole couplings lay typically 10% from the measured ones, but small ones can be far off, and in four salts with nearly degenerate d orbitals Fe's Mössbauer splittings were mostly 1.6 to 3 times too large."}, "notes": ["The gradients are for atoms at rest. Vzz is the tensor's principal value of largest size. A coupling is the size of eQVzz/h, for the isotope's tabulated quadrupole moment Q (Stone, IAEA, INDC(NDS)-0833, 2021). A site's number counts its element's sites in the structure's order.", "The gradients are those of the magnetic state, whose order, uneven filling of the orbitals or slight distortion can give a site a gradient or an asymmetry that the structure's symmetry forbids. Where it makes a site's atoms differ, the largest is given. An NQR line leaves out the hyperfine field of that order, which would split it.", "Our tests had no ²H, and no ¹⁴N in a molecule. Where water or a CH₃, NH₃ or NH₄ group turns, a measured coupling is an average, and can be far smaller.", "The remaining notes are on the crystal's structure and ground state.", "r²SCAN binds monovalent Cu in halides too weakly against divalent Cu and the metal, by 0.3 to 0.5 eV for each Cu atom in our tests against measurement. So it makes the real CuCl, CuBr and CuI unstable, and halides with less Cu too stable.", "Without a U, the gap in r²SCAN+rVV10 of a compound with moments on an open d shell can be several times too narrow.", "r²SCAN+rVV10 can choose the wrong magnetic order, or give one to a crystal that really has none."], "caution": "Some of these results are doubtful; see the notes after them.", "values": {"sites": {"N1": {"Vzz_1e21_V_per_m2": -5.72, "asymmetry": 0.08, "isotope": "14N", "quadrupole_coupling_size_MHz": 2.83, "highest_NQR_line_MHz": 2.18}, "N2": {"Vzz_1e21_V_per_m2": -9.3, "asymmetry": 0.12, "isotope": "14N", "quadrupole_coupling_size_MHz": 4.6, "highest_NQR_line_MHz": 3.59}, "H1": {"Vzz_1e21_V_per_m2": 2.91, "asymmetry": 0.06, "isotope": "2H", "quadrupole_coupling_size_MHz": 0.201, "highest_NQR_line_MHz": 0.154}, "H2": {"Vzz_1e21_V_per_m2": 2.79, "asymmetry": 0.08, "isotope": "2H", "quadrupole_coupling_size_MHz": 0.193, "highest_NQR_line_MHz": 0.149}, "H3": {"Vzz_1e21_V_per_m2": 2.77, "asymmetry": 0.08, "isotope": "2H", "quadrupole_coupling_size_MHz": 0.191, "highest_NQR_line_MHz": 0.147}, "H4": {"Vzz_1e21_V_per_m2": 2.77, "asymmetry": 0.04, "isotope": "2H", "quadrupole_coupling_size_MHz": 0.192, "highest_NQR_line_MHz": 0.146}, "H5": {"Vzz_1e21_V_per_m2": 2.72, "asymmetry": 0.05, "isotope": "2H", "quadrupole_coupling_size_MHz": 0.188, "highest_NQR_line_MHz": 0.143}, "H6": {"Vzz_1e21_V_per_m2": 2.89, "asymmetry": 0.05, "isotope": "2H", "quadrupole_coupling_size_MHz": 0.2, "highest_NQR_line_MHz": 0.152}, "H7": {"Vzz_1e21_V_per_m2": 2.71, "asymmetry": 0.03, "isotope": "2H", "quadrupole_coupling_size_MHz": 0.187, "highest_NQR_line_MHz": 0.142}, "H8": {"Vzz_1e21_V_per_m2": 2.84, "asymmetry": 0.03, "isotope": "2H", "quadrupole_coupling_size_MHz": 0.196, "highest_NQR_line_MHz": 0.148}, "H9": {"Vzz_1e21_V_per_m2": 2.78, "asymmetry": 0.03, "isotope": "2H", "quadrupole_coupling_size_MHz": 0.192, "highest_NQR_line_MHz": 0.145}, "H10": {"Vzz_1e21_V_per_m2": 2.73, "asymmetry": 0.05, "isotope": "2H", "quadrupole_coupling_size_MHz": 0.189, "highest_NQR_line_MHz": 0.144}, "H11": {"Vzz_1e21_V_per_m2": 2.78, "asymmetry": 0.07, "isotope": "2H", "quadrupole_coupling_size_MHz": 0.192, "highest_NQR_line_MHz": 0.147}, "H12": {"Vzz_1e21_V_per_m2": 2.71, "asymmetry": 0.02, "isotope": "2H", "quadrupole_coupling_size_MHz": 0.187, "highest_NQR_line_MHz": 0.141}, "H13": {"Vzz_1e21_V_per_m2": 2.72, "asymmetry": 0.04, "isotope": "2H", "quadrupole_coupling_size_MHz": 0.188, "highest_NQR_line_MHz": 0.143}, "H14": {"Vzz_1e21_V_per_m2": 2.7, "asymmetry": 0.03, "isotope": "2H", "quadrupole_coupling_size_MHz": 0.187, "highest_NQR_line_MHz": 0.141}, "Cu": {"Vzz_1e21_V_per_m2": -6.26, "asymmetry": 0.02, "Vzz_axis": "at 87° to its shortest bond (to N)", "isotope": "63Cu", "quadrupole_coupling_size_MHz": 33.3, "highest_NQR_line_MHz": 16.6}, "C1": {"Vzz_1e21_V_per_m2": -1.89, "asymmetry": 0.69}, "C2": {"Vzz_1e21_V_per_m2": -2.67, "asymmetry": 0.95}, "C3": {"Vzz_1e21_V_per_m2": 2.57, "asymmetry": 0.19}, "C4": {"Vzz_1e21_V_per_m2": 3.25, "asymmetry": 0.13}, "C5": {"Vzz_1e21_V_per_m2": 3.06, "asymmetry": 0.21}, "C6": {"Vzz_1e21_V_per_m2": 2.97, "asymmetry": 0.68}, "C7": {"Vzz_1e21_V_per_m2": 3.92, "asymmetry": 0.02}, "C8": {"Vzz_1e21_V_per_m2": 2.95, "asymmetry": 0.27}, "C9": {"Vzz_1e21_V_per_m2": -0.88, "asymmetry": 0.93}, "C10": {"Vzz_1e21_V_per_m2": 3.28, "asymmetry": 0.31}, "C11": {"Vzz_1e21_V_per_m2": 3.73, "asymmetry": 0.05}, "C12": {"Vzz_1e21_V_per_m2": -2.1, "asymmetry": 0.82}, "C13": {"Vzz_1e21_V_per_m2": 2.51, "asymmetry": 0.2}, "Se1": {"Vzz_1e21_V_per_m2": -58.1, "asymmetry": 0.49}, "Se2": {"Vzz_1e21_V_per_m2": -50.0, "asymmetry": 0.63}, "Cl": {"Vzz_1e21_V_per_m2": 12.8, "asymmetry": 0.25, "isotope": "35Cl", "quadrupole_coupling_size_MHz": 25.3, "highest_NQR_line_MHz": 12.8}}}, "structure": {"cell": {"a": 8.041, "b": 8.545, "c": 11.649, "alpha": 88.51, "beta": 79.91, "gamma": 62.8}, "sites": [["N", "2i", 0.1117, 0.155, 0.9409], ["N", "2i", 0.3918, 0.3595, 0.515], ["H", "2i", 0.0701, 0.6519, 0.367], ["H", "2i", 0.1084, 0.1113, 0.7686], ["H", "2i", 0.113, 0.5471, 0.5658], ["H", "2i", 0.1621, 0.9206, 0.3434], ["H", "2i", 0.2528, 0.3088, 0.6948], ["H", "2i", 0.2596, 0.4187, 0.051], ["H", "2i", 0.2565, 0.1667, 0.385], ["H", "2i", 0.3294, 0.4643, 0.8414], ["H", "2i", 0.3499, 0.5135, 0.2011], ["H", "2i", 0.4025, 0.7687, 0.3458], ["H", "2i", 0.3479, 0.727, 0.7576], ["H", "2i", 0.4138, 0.9444, 0.1522], ["H", "2i", 0.4223, 0.1469, 0.172], ["H", "2i", 0.4926, 0.002, 0.3526], ["Cu", "1a", 0, 0, 0], ["C", "2i", 0.1512, 0.2385, 0.0193], ["C", "2i", 0.1449, 0.1822, 0.8274], ["C", "2i", 0.2054, 0.5468, 0.3806], ["C", "2i", 0.2229, 0.2925, 0.7875], ["C", "2i", 0.23, 0.3512, 0.9863], ["C", "2i", 0.229, 0.4884, 0.4915], ["C", "2i", 0.2676, 0.3771, 0.8685], ["C", "2i", 0.2902, 0.9012, 0.3744], ["C", "2i", 0.3501, 0.0414, 0.3347], ["C", "2i", 0.3515, 0.068, 0.2052], ["C", "2i", 0.3601, 0.4696, 0.2892], ["C", "2i", 0.4627, 0.7134, 0.5731], ["C", "2i", 0.47, 0.6631, 0.6878], ["Se", "2i", 0.0858, 0.1994, 0.1799], ["Se", "2i", 0.2276, 0.9006, 0.544], ["Cl", "2i", 0.2964, 0.7651, 0.9942]], "relaxed_in": "r²SCAN+rVV10", "starting_structure": "a measured one from the Crystallography Open Database"}, "ground_state": {"method": "r²SCAN+rVV10", "program": "dft", "energy_above_hull_meV_per_atom": 229, "magnetic_order": "antiferromagnetic"}, "notes_on_the_results": {"notes": ["By Löwdin's projections, Cu's d orbitals hold 9.39 electrons, and dxy + dx²−y² − (dxz + dyz)/2 − dz² is −0.51, with z along the axis of Vzz. These counts move charge from anions to cations, so they compare only between sites with like neighbours, and to about 0.03 electron. A positive imbalance makes Vzz more positive, but uneven p orbitals, which aren't counted, often outweigh it.", "Where the asymmetry is near 1, Vzz's sign and axis say little.", "The remaining notes are on the crystal's structure and ground state.", "Its volume ends 5% smaller than in the measured structure from which it began. The calculation leaves out thermal and zero-point expansion.", "The spins lie 8.0 Å or more apart and hardly couple, so they would be paramagnetic at all but the lowest temperatures."]}, "run_times": {"this_property": ["r²SCAN+rVV10 single point with electric field gradients (130 atoms, 40 k-points, spin-polarised): 2.8 min on 16 vCPUs (AMD EPYC).", "r²SCAN+rVV10 single point (130 atoms, 40 k-points, spin-polarised): 4.7 min on 16 vCPUs (AMD EPYC).", "Together these used 2.0 vCPU-hours."]}}